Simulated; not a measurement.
{"formula": "Mg6Sn2Si", "space_group": "Immm", "property": "infrared spectrum", "method": {"name": "r²SCAN, from the harmonic vibrations at Γ and the Born charges", "program": "dft", "known_error": "In our tests of r²SCAN on 200 measured infrared and Raman lines of 41 crystals, half of the frequencies were within 1.6% and nine in ten within 7%, soft ones worst, but no intensity was compared with a measurement."}, "notes": ["By symmetry, the optical modes are 4Ag + 2B1g + 2B2g + 4B3g, seen in Raman spectra alone; 4B1u + 4B2u + 3B3u, seen in infrared spectra alone; and Au, seen in neither.", "Only a few kinds of bond are examined in naming a mode's motion, so it may also stretch others.", "The lines are at their harmonic, transverse frequencies. Stability away from Γ wasn't calculated. Intensities are areas, averaged over directions and for a mole of the formula as it's written. A relative one has the largest as 100, and is null where symmetry forbids the line. Brackets give the direction of the field that is absorbed. Only the main shares of the kinetic energy are given.", "The values leave out spin–orbit coupling."], "caution": "Some of these results are doubtful; see the notes after them.", "values": {"infrared_active_lines": 11, "strongest_line_cm-1": null}, "structure": {"cell": {"a": 4.684, "b": 6.629, "c": 14.027}, "sites": [["Mg", "4g", 0, 0.2629, 0], ["Mg", "8l", 0, 0.2428, 0.3399], ["Sn", "4i", 0, 0, 0.1662], ["Si", "2c", 0.5, 0.5, 0]], "relaxed_in": "r²SCAN", "starting_structure": "a calculated one from the Materials Project"}, "ground_state": {"method": "r²SCAN", "program": "dft", "energy_above_hull_meV_per_atom": 11, "magnetic_order": "none"}, "notes_on_the_results": {"notes": ["In r²SCAN the gap is only 0.29 eV, under the 0.3 eV that we ask of an infrared spectrum. So the spectrum's numbers are only as calculated, and none but the number of lines counts as a value.", "The Born charges, as means over directions and each element's atoms, are 1.84 for Mg, −3.53 for Sn and −3.96 for Si.", "The remaining notes are on the crystal's structure and ground state.", "In r²SCAN, a gap as narrow as this crystal's is often half the real one, or less."]}, "run_times": {"this_property": ["r²SCAN DFPT Γ-point phonons, permittivity and Born charges with their ground state (9 atoms, 200 k-points, further k-points of its own for the field's response): 74 s on 16 vCPUs (AMD EPYC)."]}}